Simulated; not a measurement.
{"formula": "LaTe", "space_group": "Fm-3m", "property": "surface energy and work function", "of": {"face": "(1 1 1)", "termination": "half a plane of La, with Te at 1.87 Å beneath it as cut"}, "method": {"name": "r²SCAN+rVV10 on a slab", "program": "dft", "known_error": "In our r²SCAN tests, work functions were 0.2 eV too low on average and up to 0.7 (37 faces of 16 crystals), and five elements' mean surface energies within 21% of measurement; compounds' are untested."}, "notes": ["The surface stress is rough: in our test on one face of a metal, it went from 0.8 to 1.9 N/m with the mesh and the thickness.", "The cut leaves half of one plane on each side, and a face that ends in a whole plane can have very different values.", "The cut breaks 16.6 La–Te (3.23 Å) bonds per nm², for the two new faces together.", "The slab is bare and stoichiometric. A learned potential (PET-OMat) chose its cut and starting positions, from which r²SCAN+rVV10 relaxed it. A reconstruction may have been missed, and no other thickness was tried.", "The values leave out spin–orbit coupling."], "structure": {"cell": {"a": 6.462}, "sites": [["La", "4a", 0, 0, 0], ["Te", "4b", 0.5, 0.5, 0.5]], "relaxed_in": "r²SCAN+rVV10", "starting_structure": "a measured one from the Crystallography Open Database", "slab": {"atoms": 16, "thickness_A": 14.9, "surface_cell": {"a": 4.57, "b": 7.91, "gamma": 90.0}}}, "values": {"surface_energy_J_per_m2": 1.17, "work_function_eV": 2.49, "tensile_surface_stress_averaged_over_directions_N_per_m": 0.1, "outer_atoms_move_out_from_slab_middle_A": {"La": -0.46}}, "ground_state": {"method": "r²SCAN+rVV10", "program": "dft", "energy_above_hull_meV_per_atom": 0, "magnetic_order": "none"}, "notes_on_the_results": {"notes": ["Another cut of this face gives 1.2 J/m², as the mean of its two sides.", "Another cut of this face gives 1.07 J/m²."]}, "run_times": {"this_property": ["The learned potential PET-OMat, first guess at the structure, which DFT may not use (2 atoms): 12 s on 4 vCPUs (AMD EPYC).", "The learned potential PET-OMat, screening and relaxations of candidate slabs, 3 runs (at most 112 atoms): from 23 s (1 face) to 39 s (8 faces) on 16 vCPUs, summing to 85 s.", "r²SCAN+rVV10 relaxation in a fixed cell (10 atoms, 64 k-points, cell with vacuum, 4 steps): 39 s on 4 vCPUs (Intel Xeon Platinum 8488C).", "r²SCAN+rVV10 relaxation in a fixed cell, 5 runs (cell with vacuum): from 10 s (8 atoms, 64 k-points, 5 steps) to 45 s (28 atoms, 24 k-points, 4 steps) on 16 vCPUs, summing to 2.1 min.", "r²SCAN+rVV10 single point, 7 runs: from 25 s (2 atoms, 2,592 k-points) to 1.8 min (4 atoms, 1,566 k-points) on 4 vCPUs (Intel Xeon), summing to 6.3 min.", "r²SCAN+rVV10 single point, 4 runs (cell with vacuum): from 13 s (14 atoms, 108 k-points) to 45 s (28 atoms, 54 k-points) on 16 vCPUs, summing to 1.7 min.", "Together these used 1.9 vCPU-hours.", "These runs were for 6 cuts of its faces together."]}}